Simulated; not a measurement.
{"formula": "Ag3CrO4F", "space_group": "P-43m", "property": "relaxed structure and formation energy", "method": {"name": "r²SCAN", "program": "dft", "known_error": "On oxides and halides in our tests, it missed measured formation enthalpies by 0.07 eV per atom and volumes by 1% on average. Its competing phases and elements may have used any of our builds. Put on one zero, their energies agreed within 0.13 meV per atom in nine of ten, but about one magnetic run in fifty ended in another state."}, "notes": ["A learned potential took the relaxation's first steps, and DFT finished it. No distortion of lower symmetry was looked for, except any that an order of spins or orbitals brings, so the crystal may be unstable against one.", "The hull is built from a list of measured and predicted phases of these elements, in the same method. Most of those were relaxed by a learned potential and then loosely by DFT, which in a few left the potential's cell as it was.", "In our tests the cohesive energies of 22 transition metals missed by 0.4 eV per atom on average, and a compound carries its elements' errors in proportion.", "Our list of phases has no other structure of this formula, so none was compared.", "The gap in r²SCAN is typically 20 to 30% too narrow, by our tests."], "values": {"formation_energy_eV_per_atom": -1.157, "energy_above_hull_meV_per_atom": 12, "cohesive_energy_eV_per_atom": 3.86, "band_gap_eV": 1.45, "gap_is_direct": false, "least_direct_gap_eV": 1.75, "density_g_per_cm3": 5.97, "volume_Å3_per_atom": 14.17, "magnetic_order": "none", "dimensions_of_bonding": 3, "is_polar": false, "nearest_neighbours_Å": {"Cr–O": 1.65, "Ag–O": 2.41, "Ag–F": 2.52}, "neighbours": {"Ag": "4 O at 2.41 Å and 2 F at 2.52 Å", "Cr": "4 O at 1.65 Å [CrO₄ tetrahedron]", "O": "1 Cr at 1.65 Å and 3 Ag at 2.41 Å", "F": "6 Ag at 2.52 Å"}, "shortest_distances_of_other_pairs_Å": {"Ag–Ag": 3.56, "Ag–Cr": 3.56}, "lowest_mixture_of_other_formulas": [{"formula": "Ag2CrO4", "space_group": "Fd-3m", "share_of_atoms": 0.778, "formation_energy_eV_per_atom": -1.172, "structure_is_by_analogy": true}, {"formula": "AgF", "space_group": "P6_3/mmc", "share_of_atoms": 0.222, "formation_energy_eV_per_atom": -1.159, "structure_is_from": "our own calculations"}], "energy_above_that_mixture_meV_per_atom": 12}, "structure": {"cell": {"a": 5.033}, "sites": [["Ag", "3c", 0, 0.5, 0.5], ["Cr", "1a", 0, 0, 0], ["O", "4e", 0.1896, 0.1896, 0.1896], ["F", "1b", 0.5, 0.5, 0.5]], "relaxed_in": "r²SCAN", "before_relaxation": {"source": "a calculated one, made by putting other elements into a structure from the Materials Project or the Crystallography Open Database and relaxing it with the learned potential PET-OMat", "space_group": "P-43m", "cell": {"a": 5.117}, "sites": [["Ag", "3c", 0, 0.5, 0.5], ["Cr", "1a", 0, 0, 0], ["O", "4e", 0.1888, 0.1888, 0.1888], ["F", "1b", 0.5, 0.5, 0.5]]}}, "notes_on_the_results": {"notes": ["Through its 4 O and 2 F, Ag shares edges with 8 Ag, and corners with 2 Ag (Ag–F–Ag 180°) and 4 Cr. Through its 4 O, Cr shares corners with 12 Ag.", "The formation energy is relative to fcc Ag, antiferromagnetic bcc Cr, O₂ molecules and F₂ molecules.", "The Ag₂CrO₄ in the mixture lies 2 meV per atom below a measured form, which is in space group Pnma (COD 1509782).", "The AgF in the mixture lies 20 meV per atom below a measured form, which is in space group Fm-3m (COD 9008598).", "No moments survive from a start with parallel spins.", "The band gap is indirect, from M to Γ. The least direct gap lies at M."]}, "run_times": {"relaxation_and_ground_state": ["r²SCAN single point (9 atoms, 5×5×5 k-mesh, spin-polarised): 10 s on 4 vCPUs (AMD EPYC).", "r²SCAN relaxation, 2 runs (9 atoms): 9 s (5×5×5 k-mesh, 5 steps) and 12 s (500 k-points, 2 steps) on 4 vCPUs (AMD EPYC).", "r²SCAN single point with band energies, 2 runs (9 atoms, 5×5×5 k-mesh): 7 s (bands at 6 k-points) and 9 s (bands at 36 k-points) on 4 vCPUs (AMD EPYC).", "Together these used 3.1 vCPU-minutes."]}}